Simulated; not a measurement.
{"formula": "ZnNiOS", "space_group": "P6_3mc", "property": "magnetic ground state among collinear orders", "method": {"name": "r²SCAN", "program": "dft", "known_error": "On insulators without a U in our tests, it told rightly whether a magnet has a net moment or is an antiferromagnet in 124 of 135, missed measured ordered moments by 0.4 μB on average, and gave an order to 9 of 22 that really have none. Its competing phases and elements may have used one too. Put on one zero, their energies agreed within 0.13 meV per atom in nine of ten, but about one magnetic run in fifty ended in another state."}, "notes": ["The moments are spins alone, and a site's is that within a sphere whose radius is about 0.4 of its atom's shortest bond."], "caution": "Some of these results are doubtful; see the notes after them.", "structure": {"cell": {"a": 3.377, "c": 11.082}, "sites": [["Zn", "2a", 0, 0, 0], ["Ni", "2b", "1/3", "2/3", 0.241], ["O", "2a", 0, 0, 0.1679], ["S", "2b", "1/3", "2/3", 0.8838]], "relaxed_in": "r²SCAN", "starting_structure": "a calculated one from the Open Quantum Materials Database"}, "values": {"magnetic_order": "antiferromagnetic", "kind_of_order_is_decided_in_this_method": true, "net_moment_μB_per_formula_unit": 0.0, "site_moments_μB": {"Ni": [1.55, -1.55], "O": [0.06, -0.06]}, "list_of_orders": [{"order": "the ground state's order (spins opposed in 2/3 of the Ni–Ni pairs at 3.38 Å, 1/3 at 5.85 Å and 2/3 at 5.88 Å)", "energy_meV_per_magnetic_atom": -24}, {"order": "spins opposed in 1/3 of the Ni–Ni pairs at 3.38 Å, 2/3 at 5.85 Å and 1/6 at 5.88 Å", "energy_meV_per_magnetic_atom": -18.5}, {"order": "spins opposed in 2/3 of the Ni–Ni pairs at 3.38 Å, 2/3 at 5.85 Å and 2/3 at 5.88 Å", "energy_meV_per_magnetic_atom": -14.0}, {"order": "spins opposed in 2/3 of the Ni–Ni pairs at 3.38 Å, 2/3 at 5.85 Å and half at 5.88 Å", "energy_meV_per_magnetic_atom": -13.3}, {"order": "parallel spins", "energy_meV_per_magnetic_atom": 0}]}, "ground_state": {"method": "r²SCAN", "program": "dft", "energy_above_hull_meV_per_atom": 264}, "notes_on_the_results": {"notes": ["By their coarse meshes of k-points, the list's energies can be several meV off.", "Spins are opposed in 2/3 of the Ni–Ni pairs at 3.38 Å.", "This is the lowest state found from nine collinear starts. The list's distances and energies, per Ni, are from rougher runs with fewer k-points, on the structure relaxed from parallel spins. With the two compared states relaxed and with the full k-points, this state lies 25 meV per Ni below parallel spins. The list leaves out further states, from −12.6 up.", "By our own fit to the orders' energies, the couplings compete. So a non-collinear order, which this search leaves out, may be lower.", "In its magnetic order, a distortion strains the crystal by up to 0.2% and shifts atoms by up to 0.01 Å, which is averaged out in the structure that is given.", "Without a U, the gap in r²SCAN of a compound with moments on an open d shell can be several times too narrow."]}}